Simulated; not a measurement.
{"material": "amorphous As₁₅Ge₁₀Se₇₅", "family": "selector and phase-change alloys", "design": {"base": "Se", "second": "Ge", "second_percent": 10, "third": "As", "third_percent": 15, "fourth": null, "fourth_percent": 0}, "nominal_atomic_percent": {"As": 15.0, "Ge": 10.0, "Se": 75.0}, "method": "A learned potential (a NEP) cooled 6 melts of about 100 atoms (starting temperature 1200 K) at 0.7 K/ps, under 0.3 GPa, and another, PET-MAD, annealed them. r²SCAN+rVV10 then relaxed each glass's atoms and volume at 0 K. The melts were cooled under a load, which was chosen to bring six trial glasses near their measured densities. So fast a quench leaves more disorder than a real glass has, and the composition may really crystallise or unmix. VASP then calculated the cells in r²SCAN+rVV10 at one k-point, without spin. A cell counts as relaxed if no force is over 0.15 eV/Å. A learned potential proposes how the ions follow a strain or a field, and directions in which it slides are pinned. That can leave one cell's modulus a fifth too high. The moduli are Voigt's averages, an upper bound. Neighbours are counted within 0.4 Å of the sum of their covalent radii but not across four-membered rings, and their means are over the atoms. The mean bond length averages each kind of bond's median. The formation energy is from the elements' crystals and molecules, whose runs had their own cutoff and k-meshes, with no correction. The electrons' responses are plain r²SCAN's. The spectrum is of independent electrons on a finer mesh, with the empty bands raised by HSE06's shift. Tauc's line is fitted where α is 100,000 to 400,000 per cm. The index is at 1550 nm, from that spectrum alone. The index leaves out the defects' absorption, below the Tauc gap or under 0.25 eV in r²SCAN. A nearly gapless cell's index can be a fifth from the others'.", "check_against_measurements": {"summary": "Against measurements on chalcogenide films and glasses, this method's mean error, and its root-mean-square error in a change, were: density 3% low and 4% (32 cases, and 1 with no value); Young's modulus 14% low and 20% (32 cases); index 7% high and 11% (18 cases); dielectric constant κ 4% high and 24% (8 cases, and 2 with no value); Tauc gap 22% low and 29% (27 cases). Over amorphous materials of all sorts, they were 1% high and 2% for 50 bond lengths, and 1% high and 13% for 53 coordination numbers. Between like materials the Tauc gap did no better than predicting no change. There were too few cases to judge dielectric constant κ. No formation energy or thermal conductivity was compared.", "properties": {"density": {"bar": "met", "least_change_taken_as_resolved": "10%"}, "Young's modulus": {"bar": "missed, with an error in a change of 20%, against a bar of 13% and 44% for predicting no change", "least_change_taken_as_resolved": "22%"}, "refractive index": {"bar": "missed, with an error in a change of 11%, against a bar of 3.5% and 22% for predicting no change", "least_change_taken_as_resolved": "13%"}, "mean bond length": {"bar": "missed, with an error in a change of 2.7% among films, against a bar of 2% and 22% for predicting no change", "least_change_taken_as_resolved": "4%"}, "mean coordination number": {"bar": "missed, with an error in a change of 13% (15% among films), against a bar of 10% and 69% for predicting no change", "least_change_taken_as_resolved": "17%"}}, "failed": {"Tauc gap, between like materials": "an error in a change of 29%, against a bar of 9% and 24% for predicting no change"}}, "remarks": ["Tauc's line is fitted to the cells' mean r²SCAN spectrum of independent electrons, raised by that much, where α is 100,000 to 400,000 cm⁻¹."], "density_g_per_cm3": {"mean": 4.252, "standard_error": 0.029, "cells": 6}, "youngs_modulus_gpa": {"mean": 12.915, "standard_error": 0.749, "cells": 6}, "refractive_index": {"mean": 2.615, "standard_error": 0.029, "cells": 4}, "static_dielectric_constant": {"mean": 9.063, "standard_error": 0.531, "cells": 4}, "tauc_gap_ev": {"mean": 1.658, "standard_error": 0.03, "cells": 4}, "mean_coordination": {"mean": 2.35, "standard_error": 0.0, "cells": 6}, "mean_bond_length_angstrom": {"mean": 2.391, "standard_error": 0.001, "cells": 6}, "formation_energy_ev_per_atom": {"mean": -0.05, "standard_error": 0.002, "cells": 6}, "reuss_lower_bound_on_youngs_modulus_gpa": 9.277, "neighbours": {"As": {"As": {"number": 0.022, "median_distance_angstrom": 2.529}, "Se": {"number": 2.978, "median_distance_angstrom": 2.427}}, "Ge": {"Se": {"number": 4.0, "median_distance_angstrom": 2.381}}, "Se": {"As": {"number": 0.596, "median_distance_angstrom": 2.427}, "Ge": {"number": 0.533, "median_distance_angstrom": 2.381}, "Se": {"number": 0.871, "median_distance_angstrom": 2.355}}}, "spectrum": {"note": "Near and below the gap it includes the defect states that so fast a quench leaves.", "photon_energy_ev": [0.7, 1.2, 1.7, 2.2, 2.7, 3.2, 3.7, 4.2, 4.7], "epsilon_2": [0.0, 0.149, 0.223, 1.715, 4.238, 6.395, 7.479, 7.73, 7.464]}, "notes_on_the_results": {"remarks": ["HSE06's highest filled and lowest empty levels at Γ, which may be a defect's, lie 1.08, 1.89, 1.71, 1.90 eV apart in the cells. It puts the six levels on each side of the gap 0.58 eV further apart, on average, than r²SCAN does.", "The cells' own indices are 2.690, 2.551, 2.600, 2.617, and those cells' mean density is 4.255 g/cm³."]}, "run_times": ["melt and quench on a learned NEP in LAMMPS, and an anneal on PET-MAD-S 1.6, 6 runs (97 to 103 atoms): 620 to 705 s each on 4 vCPUs (Intel Xeon).", "r²SCAN+rVV10 relaxation in VASP, 6 runs (97 to 103 atoms): 350 to 1,711 s each on 16 vCPUs (AMD EPYC, Intel Xeon).", "r²SCAN response to a field in VASP, 4 runs (97 to 103 atoms): 839 to 1,569 s each on 16 vCPUs (AMD EPYC, Intel Xeon).", "r²SCAN+rVV10 force constants in VASP, 4 runs (97 to 103 atoms): 381 to 1,048 s each on 16 vCPUs (AMD EPYC, Intel Xeon).", "r²SCAN+rVV10 elastic constants in VASP, 6 runs (97 to 103 atoms): 562 to 1,424 s each on 16 vCPUs (AMD EPYC, Intel Xeon).", "HSE06 levels in VASP, 4 runs (97 to 103 atoms): 119 to 260 s each on 16 vCPUs (AMD EPYC).", "r²SCAN optical spectrum in VASP, 4 runs (97 to 103 atoms): 343 to 481 s each on 16 vCPUs (AMD EPYC)."]}